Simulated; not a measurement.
{"formula": "La2Fe3B5", "space_group": "C2", "property": "Bader charges", "method": {"name": "r²SCAN, with Bader's analysis of the density", "program": "our DFT code", "known_error": "In our tests on over 100 crystals, our DFT code's and VASP's mean charges of an element differed by 0.01 e in the median, and by about 0.3 e at most, in perchlorates, where our DFT code's match a calculation with all the electrons."}, "notes": ["Sites are numbered by element in the order of the structure's list, and are given only where an element's atoms differ by 0.05 e or more.", "A Bader charge is not an oxidation state: in a salt it's usually smaller, and in an alloy it also counts how the atoms share the space.", "Our own script averages the atoms' charges, and gives any maximum of the density on a bond between two like atoms of a non-metal or metalloid to those atoms.", "Electrons between the atoms, as in an electride, count as an atom's unless the density has a maximum there.", "The remaining notes are on the crystal's structure and ground state.", "r²SCAN puts the magnetic metals Cr, Fe and Co too low in energy beside many of their compounds, so one that has been made can seem unstable, most of all where that element is among its competing phases.", "r²SCAN can give a metal moments that are too large, or that the real one lacks, and can choose the wrong order."], "values": {"mean_charges_e": {"La": 1.42, "Fe": 0.15, "B": -0.66}, "charges_of_unlike_sites_e": {"Fe1": 0.22, "Fe2": 0.12, "B1": -0.89, "B2": -0.67, "B3": -0.53}, "mean_basin_volumes_Å3": {"La": 21.1, "Fe": 11.8, "B": 10.5}}, "structure": {"cell": {"a": 10.584, "b": 3.877, "c": 7.754, "beta": 124.93}, "sites": [["La", "4c", 0.1734, 0, 0.7632], ["Fe", "2a", 0, 0.8012, 0], ["Fe", "4c", 0.1359, 0.5126, 0.4135], ["B", "2b", 0, 0.5089, 0.5], ["B", "4c", 0.0274, 0.2918, 0.1234], ["B", "4c", 0.1402, 0.0034, 0.3226]], "relaxed_in": "r²SCAN", "starting_structure": "a guess, made by putting other elements into a structure that a learned potential had relaxed, and scaling its cell"}, "ground_state": {"method": "r²SCAN", "program": "our DFT code", "energy_above_hull_meV_per_atom": 112, "magnetic_order": "antiferromagnetic"}, "run_times": {"this_property": ["Our DFT code, r²SCAN single point with Bader charges (20 atoms, 384 k-points, spin-polarised): 7.6 min on 16 vCPUs (AMD EPYC)."]}}